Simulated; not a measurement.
{"material": "GaTe on HfNCl", "family": "stacked monolayers of unlike semiconductors", "design": {"first": "HfNCl", "second": "GaTe"}, "what": "The band offsets of one monolayer on another. The barrier for an electron is the second sheet's conduction edge less the first's, and for a hole the first's valence edge less the second's. Where a sheet's two faces are of different elements, the one named last faces the other sheet. A polar sheet's free structure may be given either way up. No sheet's stability was tested. Structures are Cartesian, in Å.", "method": "Each free sheet is relaxed in r²SCAN+rVV10 within its structure type, after a rough relaxation in PBEsol. Its band edges against the vacuum are HSE06's, with r²SCAN's shift by spin–orbit coupling. A slightly strained common cell, relaxed in r²SCAN+rVV10, adds the dipole that joining makes. It stands for a twisted or incommensurate stack, on which the spacing and binding depend. The sheets' mixing of states and screening of each other are left out, as are excitons, and an alloy is one ordered cell. All is in VASP, without spin polarisation.", "check_against_measurements": {"summary": "No barrier for electrons was scored against a measurement in this family. Five between dichalcogenides of Mo, W or Pt were missed by 0.07 eV on average (Baranowski 2017, Li 2021, Catanzaro 2023, Zhao 2024, Zhang 2025). The one that was found for another sheet, from MoS₂ into BN, is converted from two measurements for holes that disagree (Xing 2020, Huberich 2026), and the calculation is 1.3 eV under their mean. The barrier for holes failed its check, mostly through doubtful measurements that it missed by up to 2.8 eV, as from WSe₂ into SnS₂ (Zribi 2019). It was 0.4 to 0.5 eV too small into BN from three dichalcogenides (Ulstrup 2019, Sushko 2020, Magorrian 2022), and 0.4 too large from MoSe₂ into PbI₂ (Xiao 2020). From WS₂ into GaS it is 0.97 eV, against 0.58 for stoichiometric GaS and 0.92 for a sulphur-poor film (Lu 2021). The least change below is a guess from those misses. No binding energy was checked.", "properties": {"barrier for electrons": {"bar": "unchecked", "least_change_taken_as_resolved": "0.6 eV"}}, "failed": {"barrier for holes": "an error in a change of 1.12 eV, against a bar of 0.35 and 1.07 for predicting no change, mostly through three doubtful measurements among nine"}}, "first": {"name": "HfNCl", "formula": "HfNCl", "structure_type": "like β-ZrNCl", "edges_against_the_facing_vacuum_eV": {"r2SCAN": {"valence": -6.909, "conduction": -4.247}, "HSE06": {"valence": -7.413, "conduction": -4.01}, "HSE06_with_spin_orbit_shift": {"valence": -7.421, "conduction": -4.048}}, "edges_in_this_cell's_zone": ["0.06 Å⁻¹ from Γ", "K"], "gap_eV": 3.373, "least_direct_gap_eV": 3.602, "vacuum_rise_from_far_to_facing_side_eV": -0.0, "before_relaxing": {"symbols": ["Cl", "Hf", "N", "N", "Hf", "Cl"], "cell": [[3.62, 0.0, 0.0], [-1.81, 3.135012, 0.0], [0.0, 0.0, 20.081532]], "positions": [[1.81, 1.045004, 7.0], [0.0, 0.0, 8.740766], [-0.0, 2.090008, 9.190766], [0.0, 0.0, 10.890766], [-0.0, 2.090008, 11.340766], [1.81, 1.045004, 13.081532]]}, "relaxed": {"symbols": ["Cl", "Hf", "N", "N", "Hf", "Cl"], "cell": [[3.563949, 0.0, 0.0], [-1.781974, 3.08647, 0.0], [0.0, 0.0, 20.210818]], "positions": [[1.781974, 1.028823, 7.0], [0.0, -0.0, 8.801975], [0.0, 2.057647, 9.250031], [0.0, -0.0, 10.960787], [0.0, 2.057647, 11.408844], [1.781974, 1.028823, 13.210818]]}}, "second": {"name": "GaTe", "formula": "GaTe", "structure_type": "like GaSe, with pairs of bonded cations", "edges_against_the_facing_vacuum_eV": {"r2SCAN": {"valence": -5.518, "conduction": -3.681}, "HSE06": {"valence": -5.756, "conduction": -3.521}, "HSE06_with_spin_orbit_shift": {"valence": -5.625, "conduction": -3.519}}, "edges_in_this_cell's_zone": ["0.13 Å⁻¹ from Γ", "M"], "gap_eV": 2.105, "least_direct_gap_eV": 2.52, "vacuum_rise_from_far_to_facing_side_eV": -0.0, "before_relaxing": {"symbols": ["Te", "Ga", "Ga", "Te"], "cell": [[4.004, 0.0, 0.0], [-2.002, 3.467566, 0.0], [0.0, 0.0, 18.819911]], "positions": [[0.0, 2.31171, 7.0], [0.0, 0.0, 8.189956], [0.0, 0.0, 10.629956], [0.0, 2.31171, 11.819911]]}, "relaxed": {"symbols": ["Te", "Ga", "Ga", "Te"], "cell": [[4.06497, 0.0, 0.0], [-2.032485, 3.520367, 0.0], [0.0, 0.0, 18.949462]], "positions": [[-0.0, 2.346911, 7.0], [-0.0, 0.0, 8.26209], [-0.0, 0.0, 10.687373], [-0.0, 2.346911, 11.949462]]}}, "alignment": "type II, with electrons in HfNCl and holes in GaTe, 1.48 eV apart", "barriers_from_first_into_second_eV": {"electron": 0.621, "hole": -1.888}, "stack": {"principal_strains": [[-0.0061, -0.0061], [0.0062, 0.0062]], "spacing_A": 3.643, "rigid_binding_meV_per_A2": 11.85, "rise_of_second_sheet_by_the_dipole_eV": 0.091, "before_relaxing": {"symbols": ["Cl", "Hf", "N", "N", "Hf", "Cl", "Cl", "Hf", "N", "N", "Hf", "Cl", "Cl", "Hf", "N", "N", "Hf", "Cl", "Cl", "Hf", "N", "N", "Hf", "Cl", "Te", "Ga", "Ga", "Te", "Te", "Ga", "Ga", "Te", "Te", "Ga", "Ga", "Te"], "cell": [[7.08445, 0.0, 0.0], [-3.542225, 6.135313, 0.0], [0.0, 0.0, 28.58928]], "positions": [[1.771112, 1.022552, 7.0], [0.0, 0.0, 8.801975], [-0.0, 2.045105, 9.250031], [0.0, 0.0, 10.960787], [-0.0, 2.045105, 11.408844], [1.771112, 1.022552, 13.210818], [-0.0, 4.090209, 7.0], [-1.771112, 3.067657, 8.801975], [-1.771113, 5.112762, 9.250031], [-1.771112, 3.067657, 10.960787], [-1.771113, 5.112762, 11.408844], [-0.0, 4.090209, 13.210818], [5.313337, 1.022552, 7.0], [3.542225, 0.0, 8.801975], [3.542225, 2.045105, 9.250031], [3.542225, 0.0, 10.960787], [3.542225, 2.045105, 11.408844], [5.313337, 1.022552, 13.210818], [3.542225, 4.090209, 7.0], [1.771113, 3.067657, 8.801975], [1.771112, 5.112762, 9.250031], [1.771113, 3.067657, 10.960787], [1.771112, 5.112762, 11.408844], [3.542225, 4.090209, 13.210818], [2.671484, 0.17, 21.58928], [3.852225, 2.215104, 20.32719], [3.852225, 2.215104, 17.901907], [2.671484, 0.17, 16.639818], [-0.870741, 2.215105, 21.58928], [0.31, 4.260209, 20.32719], [0.31, 4.260209, 17.901907], [-0.870741, 2.215105, 16.639818], [2.671484, 4.260209, 21.58928], [0.31, 0.17, 20.32719], [0.31, 0.17, 17.901907], [2.671484, 4.260209, 16.639818]]}, "relaxed": {"symbols": ["Cl", "Hf", "N", "N", "Hf", "Cl", "Cl", "Hf", "N", "N", "Hf", "Cl", "Cl", "Hf", "N", "N", "Hf", "Cl", "Cl", "Hf", "N", "N", "Hf", "Cl", "Te", "Ga", "Ga", "Te", "Te", "Ga", "Ga", "Te", "Te", "Ga", "Ga", "Te"], "cell": [[7.08445, 0.0, 0.0], [-3.542225, 6.135313, 0.0], [0.0, 0.0, 28.812026]], "positions": [[1.771124, 1.022523, 7.000002], [-9.4e-05, 0.000108, 8.804732], [0.000189, 2.045041, 9.260597], [-0.00033, 0.000233, 10.971155], [0.00042, 2.044983, 11.426805], [1.766679, 1.026433, 13.229399], [-5.8e-05, 4.090234, 7.000006], [-1.770886, 3.067579, 8.804812], [-1.77129, 5.112651, 9.260798], [-1.770185, 3.067142, 10.9712], [-1.771481, 5.112437, 11.426139], [0.001085, 4.091015, 13.236207], [5.313278, 1.022591, 7.000014], [3.542145, -7.4e-05, 8.804902], [3.542229, 2.045185, 9.260887], [3.541774, -0.000173, 10.97143], [3.542249, 2.045279, 11.425767], [5.311129, 1.018578, 13.232408], [3.542151, 4.090213, 7.0], [1.770932, 3.067735, 8.80476], [1.770979, 5.11289, 9.260722], [1.770809, 3.068118, 10.971195], [1.770885, 5.113039, 11.426413], [3.547979, 4.089313, 13.224083], [2.671438, 0.170426, 21.811634], [3.852468, 2.216597, 20.557449], [3.852693, 2.216415, 18.123988], [2.674443, 0.166991, 16.87268], [-0.870988, 2.214767, 21.81201], [0.309769, 4.258731, 20.558196], [0.30994, 4.259242, 18.127471], [-0.868919, 2.217363, 16.87046], [2.671568, 4.260228, 21.812026], [0.31018, 0.169463, 20.558782], [0.310294, 0.169905, 18.125511], [2.666558, 4.26119, 16.876208]]}}, "run_times": ["r²SCAN+rVV10 relaxation of a free sheet in VASP, on 9×9 k-points (6 atoms): 499 s on 16 vCPUs (AMD EPYC).", "r²SCAN and HSE06 bands of a free sheet in VASP, on 18×18 k-points (6 atoms): 1,221 s on 16 vCPUs (AMD EPYC).", "r²SCAN bands of a free sheet with spin–orbit coupling in VASP, on 36×36 k-points (6 atoms): 380 s on 16 vCPUs (AMD EPYC).", "r²SCAN+rVV10 relaxation of a free sheet in VASP, on 8×8 k-points (4 atoms): 214 s on 16 vCPUs (AMD EPYC).", "r²SCAN and HSE06 bands of a free sheet in VASP, on 12×12 k-points (4 atoms): 243 s on 16 vCPUs (AMD EPYC).", "r²SCAN bands of a free sheet with spin–orbit coupling in VASP, on 24×24 k-points (4 atoms): 736 s on 16 vCPUs (AMD EPYC).", "r²SCAN+rVV10 search for the stack's spacing in VASP, on 3×3 k-points (36 atoms): 993 s on 16 vCPUs (AMD EPYC).", "r²SCAN+rVV10 relaxation of the stack in VASP, on 3×3 k-points (36 atoms): 1,299 s on 16 vCPUs (AMD EPYC).", "r²SCAN+rVV10 energy and dipole of the stack in VASP, on 3×3 k-points (36 atoms): 456 s on 16 vCPUs (AMD EPYC).", "r²SCAN+rVV10 energy and dipole of the stack's lower sheet in VASP, on 3×3 k-points (24 atoms): 347 s on 16 vCPUs (AMD EPYC).", "r²SCAN+rVV10 energy and dipole of the stack's upper sheet in VASP, on 3×3 k-points (12 atoms): 297 s on 16 vCPUs (Intel Xeon)."]}